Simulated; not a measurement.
{"formula": "Ta4AlC2S", "space_group": "P-6m2", "property": "relaxed structure and formation energy", "method": {"name": "r²SCAN", "program": "dft", "known_error": "On alloys and other crystals with few anions or none in our tests, it missed measured formation enthalpies by 0.05 eV per atom and volumes by 1.5% on average. Its competing phases and elements may have used any of our builds. Put on one zero, their energies agreed within 0.13 meV per atom in nine of ten, but about one magnetic run in fifty ended in another state."}, "notes": ["A learned potential took the relaxation's first steps, and DFT finished it. No distortion of lower symmetry was looked for, except any that an order of spins or orbitals brings, so the crystal may be unstable against one.", "The values with spin–orbit coupling rest on a further run, with no atom moved. All the others leave it out.", "The hull is built from a list of measured and predicted phases of these elements, in the same method. Most of those were relaxed by a learned potential and then loosely by DFT, which in a few left the potential's cell as it was.", "In our tests the cohesive energies of 22 transition metals missed by 0.4 eV per atom on average, and a compound carries its elements' errors in proportion.", "The states at the Fermi level are averaged over about 0.1 eV.", "A label such as Ta1 counts that element's sites, in the structure's order.", "Our list of phases has no other structure of this formula, so none was compared."], "values": {"formation_energy_eV_per_atom": -0.672, "energy_above_hull_meV_per_atom": 124, "cohesive_energy_eV_per_atom": 7.37, "band_gap_eV": 0.0, "states_at_fermi_level_per_eV_per_atom": 0.25, "unenhanced_sommerfeld_coefficient_mJ_per_K2_per_mol_of_atoms": 0.59, "density_g_per_cm3": 12.0, "volume_Å3_per_atom": 13.96, "magnetic_order": "none", "formation_energy_with_spin_orbit_eV_per_atom": -0.669, "band_gap_with_spin_orbit_eV": 0.0, "states_at_fermi_level_with_spin_orbit_per_eV_per_atom": 0.26, "dimensions_of_bonding": 3, "is_polar": false, "nearest_neighbours_Å": {"Ta–C": 2.18, "Ta–S": 2.58, "Ta–Al": 2.87}, "neighbours": {"Ta1": "3 C at 2.19 Å, 3 S at 2.58 Å and 10 Ta (3 at 2.98, 6 at 3.18 and 1 at 3.62 Å) [TaC₃S₃ octahedron, angles 76 to 95°]", "Ta2": "3 C at 2.18 Å, 3 Al at 2.87 Å and 9 Ta (3 at 2.98 and 6 at 3.18 Å)", "Al": "6 Ta at 2.87 Å and 6 Al at 3.18 Å [anticuboctahedron]", "C": "6 Ta (3 at 2.18 and 3 at 2.19 Å)", "S": "6 Ta at 2.58 Å"}, "lowest_mixture_of_other_formulas": [{"formula": "Ta2C", "space_group": "P-3m1", "share_of_atoms": 0.688, "formation_energy_eV_per_atom": -0.698, "structure_is_from": "the Materials Project"}, {"formula": "Al2S3", "space_group": "I4_1/amd", "share_of_atoms": 0.208, "formation_energy_eV_per_atom": -1.244, "structure_is_from": "the Materials Project"}, {"formula": "Ta3AlC2", "space_group": "P6_3/mmc", "share_of_atoms": 0.062, "formation_energy_eV_per_atom": -0.653, "structure_is_from": "the Materials Project"}, {"formula": "TaAl3", "space_group": "I4/mmm", "share_of_atoms": 0.042, "formation_energy_eV_per_atom": -0.369, "structure_is_from": "the Materials Project"}], "energy_above_that_mixture_meV_per_atom": 124}, "structure": {"cell": {"a": 3.182, "c": 12.731}, "sites": [["Ta", "2g", 0, 0, 0.3577], ["Ta", "2h", "1/3", "2/3", 0.173], ["Al", "1a", 0, 0, 0], ["C", "2i", "2/3", "1/3", 0.2645], ["S", "1d", "1/3", "2/3", 0.5]], "relaxed_in": "r²SCAN", "before_relaxation": {"source": "a calculated one from the Open Quantum Materials Database", "space_group": "P-6m2", "cell": {"a": 3.182, "c": 12.866}, "sites": [["Ta", "2g", 0, 0, 0.3577], ["Ta", "2h", "1/3", "2/3", 0.1719], ["Al", "1a", 0, 0, 0], ["C", "2i", "2/3", "1/3", 0.2635], ["S", "1d", "1/3", "2/3", 0.5]]}}, "notes_on_the_results": {"notes": ["Through its 3 C and 3 S, Ta1 shares a face with 1 Ta, edges with 9 Ta, and corners with 9 Ta (Ta–C/S–Ta 138 to 180°). Through its 3 C, Ta2 shares edges with 3 Ta, and corners with 9 Ta (Ta–C–Ta 94 to 180°). That count leaves out Al.", "The formation energy is relative to bcc Ta, fcc Al, graphite and orthorhombic S₈.", "No lower state came from starting with parallel spins."]}, "run_times": {"relaxation_and_ground_state": ["The learned potential PET-MAD, first guess at the structure, which DFT may not use (8 atoms): 14 s on 4 vCPUs (Intel Xeon).", "r²SCAN single point, 5 runs (8 atoms): from 8 s (363 k-points, light settings) to 17 s (1,024 k-points) on 4 vCPUs (AMD EPYC), summing to 55 s.", "r²SCAN relaxation (8 atoms, 432 k-points, 5 steps): 14 s on 4 vCPUs (AMD EPYC).", "r²SCAN single point with band energies (8 atoms, 432 k-points, bands at 204 k-points): 19 s on 4 vCPUs (AMD EPYC).", "r²SCAN single point with density of states (8 atoms, 243 k-points, 1,944-point k-mesh for the density of states): 16 s on 4 vCPUs (AMD EPYC).", "r²SCAN+SOC single point with density of states (8 atoms, 243 k-points, 1,944-point k-mesh for the density of states): 15 s on 16 vCPUs (AMD EPYC).", "Together these used 12 vCPU-minutes."]}}